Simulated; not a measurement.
{"material": "amorphous SiO₂/largely crystalline HfO₂ with an oxide layer of 75% Sr and 25% Ge", "family": "dipole layers between amorphous silica and largely crystalline hafnia", "design": {"dopant": "Ge", "codopant": "Sr", "share": 75}, "added_cations_1e14_per_cm2": {"Ge": 1.81, "Sr": 5.44}, "method": "Learned potentials made this structure. NEP89 quenched the two films, and PET-MAD relaxed them, and then, with every mass set to 25 u, melted the middle of the stack at 5000 K, held it at 3200 K for 4.5 ps, cooled it to 1400 K in 9 ps and then to 100 K, and relaxed it. r²SCAN at 500 eV (PAW, Γ point, dipole correction) then relaxed it for up to 12 steps, towards 0.12 eV/Å. Atoms tagged 0 stayed where the potentials put them, and those tagged 2 moved as one body. The undoped stacks' and crystalline oxides' values were calculated beforehand in the DFT code, with the same PAW files. A threshold shift is the vacuum step of a blank, which is the same stack with a layer of HfO₂, less this stack's.", "check_against_measurements": "This method missed its check: for six elements, differences between mean shifts were 0.32 V off, where 0.25 was allowed and predicting no change gives 0.44. That supports a large change's direction, and not its size. The other quantities are unchecked. No measured shift was compared for Ge. Measured with Sr alone, in other stacks: the most negative of five caps of unknown dose (Kirsch et al., Applied Physics Letters, 2008), whose shifts were 0.25 to 0.6 V in size (Sivasubramani et al., VLSI Symposium 2007).", "limits": "There is no silicon channel, gate metal or fixed charge, and the layer was put at the interface by hand. The potentials have no explicit long-range electrostatics. PET-MAD's energies favour large dipoles more than r²SCAN's do, so it probably exaggerates differences between layers. The slab's free faces can set its gap. The melt's height is fixed by an assumed volume for each oxide, which the added thickness mostly repeats.", "note": "This is one small glass. Its step scatters from glass to glass by 0.6 to 1.2 V, depending on the layer, so only the mean of many is a prediction. A state's shares are as the DFT code divides it among the atoms, and another division would give other shares.", "zero_of_the_shifts": "The blank only adds HfO₂ to HfO₂, which should shift nothing, yet its vacuum step lies 0.26 ± 0.05 V from that of the stack with no layer, for an unknown cause. So the zero of these shifts is unsure by about that much, and those from the blank were mostly more negative than the measured ones.", "threshold_shift_of_all_cells_V": {"mean": -0.923, "standard_error": 0.083, "cells": 128, "mean_from_the_stack_with_no_layer": -0.659}, "r2SCAN": {"vacuum_step_hafnia_less_silica_eV": -0.263, "slab_gap_eV": 3.614, "highest_filled_state_shares": {"Si": 0.0, "O": 0.94, "Hf": 0.04, "Sr": 0.02, "Ge": 0.0}, "lowest_empty_state_shares": {"Si": 0.12, "O": 0.63, "Hf": 0.01, "Sr": 0.09, "Ge": 0.15}, "threshold_shift_V": -1.281, "largest_force_left_eV_per_angstrom": 0.092, "dopants": {"Ge": {"effective_coordination_number": 4.32, "oxygen_bond_angstrom": 1.799, "share_of_its_oxygens_on_Si": 0.56, "share_of_its_oxygens_on_Hf": 0.33}, "Sr": {"effective_coordination_number": 4.32, "oxygen_bond_angstrom": 2.494, "share_of_its_oxygens_on_Si": 0.4, "share_of_its_oxygens_on_Hf": 0.55}}, "Si_O_Si_bridges": 44, "oxygens_on_one_Si": 8, "O_O_bonds": 0}, "structure_from_the_learned_potentials": {"cell_angstrom": [10.5, 10.5, 29.0], "elements": "Si O Si Si Si O O O O Si O O Si O O O O O Si O O Si O O Si Si O Si O Si O O O O Si O O Si O Si O O O Si Si O Si Si Si O Si O O O Si O O O O O O O O Si O O O O O Si O O Hf O Hf O O O O O O Hf O O O Hf Hf O Hf O O Hf Hf Hf O O Hf O Hf O O Hf Hf Hf O Hf O O O Hf O O Hf Hf Hf O O O O O O Hf O O Hf O O O O O O O O O O Hf O O Hf Hf O O O O Sr O O O O Sr Sr O O Sr O O O Sr Ge Sr O Ge", "tags": "000010011100010000011100110110011101101110000110110000111001101111001000221212122212212122222111211121122122221122122121122111222221111112111111111111111111111111", "positions_angstrom": [[8.664, 9.329, 6.273], [10.185, 8.838, 6.212], [7.684, 6.596, 6.126], [7.259, 2.282, 8.552], [8.857, 7.727, 11.121], [2.057, 10.131, 6.194], [5.978, 1.662, 7.759], [2.848, 6.855, 11.945], [5.337, 7.599, 11.731], [2.745, 2.321, 9.155], [9.453, 3.037, 5.28], [3.985, 9.291, 7.67], [4.941, 5.082, 6.3], [10.192, 10.421, 9.701], [10.035, 4.465, 7.529], [1.264, 8.725, 8.258], [8.048, 9.364, 7.793], [1.68, 3.224, 8.326], [7.469, 8.053, 8.593], [3.591, 9.298, 12.592], [3.661, 7.314, 9.594], [2.295, 8.414, 12.117], [6.226, 5.941, 5.783], [8.746, 0.332, 5.663], [5.157, 4.378, 9.248], [4.196, 6.68, 11.005], [8.416, 2.32, 7.437], [9.301, 1.055, 10.493], [4.134, 3.134, 9.429], [5.539, 1.998, 6.213], [4.389, 0.881, 5.942], [6.942, 4.064, 12.49], [10.178, 7.752, 10.144], [7.806, 1.372, 9.811], [3.386, 0.126, 6.984], [2.366, 1.696, 10.583], [0.516, 4.821, 10.034], [2.026, 5.938, 6.147], [9.158, 8.567, 12.46], [5.072, 9.244, 11.814], [6.646, 3.659, 9.247], [6.88, 1.986, 5.29], [7.811, 8.13, 5.525], [4.512, 8.522, 8.971], [0.859, 4.606, 8.443], [9.13, 0.596, 12.03], [2.148, 1.935, 12.192], [1.22, 8.806, 6.637], [0.092, 3.802, 11.261], [4.856, 5.25, 10.6], [9.922, 4.499, 5.9], [8.8, 5.603, 5.504], [1.813, 5.718, 7.748], [5.887, 7.891, 8.452], [8.109, 5.122, 12.543], [1.352, 3.375, 12.198], [8.263, 6.252, 11.37], [4.932, 5.23, 7.903], [3.539, 5.602, 5.681], [1.774, 9.113, 10.751], [1.209, 0.721, 12.777], [0.9, 5.006, 5.383], [4.812, 9.603, 10.21], [0.571, 9.026, 9.676], [7.742, 8.38, 10.137], [8.19, 6.052, 13.922], [4.967, 3.49, 5.989], [1.839, 7.519, 5.894], [1.136, 8.588, 13.223], [8.409, 1.913, 5.866], [7.998, 6.759, 7.741], [3.024, 1.074, 8.227], [6.209, 5.176, 22.195], [7.321, 3.426, 21.904], [4.665, 10.452, 19.485], [10.042, 10.424, 21.707], [3.379, 10.462, 17.811], [7.651, 1.677, 23.718], [8.177, 3.691, 18.68], [4.842, 1.674, 23.67], [10.041, 3.419, 21.702], [3.545, 10.424, 23.293], [5.967, 1.67, 20.029], [2.073, 10.423, 21.901], [7.322, 10.428, 21.905], [2.113, 8.726, 18.052], [0.957, 1.673, 22.184], [5.879, 5.102, 19.961], [0.959, 8.674, 22.186], [2.4, 8.675, 23.716], [2.4, 1.676, 23.709], [8.797, 3.424, 23.291], [0.959, 5.172, 22.184], [9.855, 3.222, 19.624], [8.768, 1.387, 19.371], [6.272, 10.34, 18.019], [6.21, 8.678, 22.193], [7.966, 1.629, 16.396], [9.866, 7.099, 19.549], [8.069, 6.578, 18.912], [4.793, 10.426, 21.71], [4.38, 6.839, 19.618], [1.768, 5.208, 18.162], [8.796, 10.426, 23.293], [7.653, 5.175, 23.72], [2.092, 1.667, 18.039], [10.094, 1.675, 23.663], [4.843, 5.175, 23.669], [2.071, 6.924, 21.902], [6.206, 1.677, 22.194], [5.682, 6.907, 18.073], [3.104, 3.586, 17.966], [3.545, 6.923, 23.294], [3.543, 3.424, 23.293], [10.117, 10.421, 19.607], [10.04, 6.923, 21.703], [4.843, 8.673, 23.666], [3.525, 8.73, 19.679], [2.4, 5.174, 23.715], [0.8, 10.472, 18.033], [3.459, 1.656, 19.664], [8.799, 6.924, 23.294], [7.653, 8.68, 23.72], [0.514, 3.24, 18.042], [4.459, 3.45, 19.584], [5.736, 3.318, 17.916], [4.792, 6.924, 21.71], [10.095, 5.172, 23.659], [4.792, 3.424, 21.711], [2.072, 3.426, 21.898], [10.095, 8.669, 23.662], [8.538, 5.3, 16.542], [0.725, 8.662, 20.073], [2.996, 6.819, 18.095], [0.74, 1.679, 20.087], [7.041, 8.389, 18.291], [0.315, 5.183, 19.874], [7.321, 6.927, 21.91], [7.17, 1.804, 18.166], [6.856, 5.108, 17.998], [2.065, 1.95, 16.083], [6.046, 8.666, 20.052], [6.031, 10.225, 12.614], [3.262, 5.127, 19.919], [3.538, 3.876, 15.576], [6.002, 5.335, 15.974], [2.056, 8.59, 16.141], [10.015, 2.512, 10.449], [1.504, 5.094, 16.181], [2.498, 10.472, 14.833], [0.318, 7.203, 15.443], [9.922, 10.147, 14.639], [9.584, 4.372, 12.393], [7.589, 10.174, 14.868], [7.501, 7.932, 16.107], [0.476, 7.085, 17.941], [8.844, 8.962, 19.029], [5.738, 2.139, 11.824], [7.438, 6.222, 15.506], [9.975, 3.204, 15.898], [3.51, 2.069, 13.033], [10.28, 9.979, 12.972]]}, "structure_after_r2SCAN": {"cell_angstrom": [10.5, 10.5, 29.0], "elements": "Si O Si Si Si O O O O Si O O Si O O O O O Si O O Si O O Si Si O Si O Si O O O O Si O O Si O Si O O O Si Si O Si Si Si O Si O O O Si O O O O O O O O Si O O O O O Si O O Hf O Hf O O O O O O Hf O O O Hf Hf O Hf O O Hf Hf Hf O O Hf O Hf O O Hf Hf Hf O Hf O O O Hf O O Hf Hf Hf O O O O O O Hf O O Hf O O O O O O O O O O Hf O O Hf Hf O O O O Sr O O O O Sr Sr O O Sr O O O Sr Ge Sr O Ge", "tags": "000010011100010000011100110110011101101110000110110000111001101111001000221212122212212122222111211121122122221122122121122111222221111112111111111111111111111111", "positions_angstrom": [[8.664, 9.329, 6.273], [10.185, 8.838, 6.212], [7.684, 6.596, 6.126], [7.259, 2.282, 8.552], [8.82, 7.703, 11.116], [2.057, 10.131, 6.194], [5.978, 1.662, 7.759], [2.733, 6.798, 11.82], [5.266, 7.508, 11.694], [2.739, 2.312, 9.159], [9.453, 3.037, 5.28], [3.985, 9.291, 7.67], [4.941, 5.082, 6.3], [10.214, 10.474, 9.584], [10.035, 4.465, 7.529], [1.264, 8.725, 8.258], [8.048, 9.364, 7.793], [1.68, 3.224, 8.326], [7.469, 8.053, 8.593], [3.523, 9.172, 12.571], [3.65, 7.293, 9.529], [2.209, 8.363, 12.007], [6.226, 5.941, 5.783], [8.746, 0.332, 5.663], [5.155, 4.348, 9.234], [4.117, 6.62, 10.942], [8.416, 2.32, 7.437], [9.308, 1.052, 10.425], [4.142, 3.1, 9.396], [5.539, 1.998, 6.213], [4.389, 0.881, 5.942], [7.056, 3.872, 12.183], [10.177, 7.831, 10.197], [7.8, 1.356, 9.786], [3.386, 0.126, 6.984], [2.352, 1.668, 10.572], [0.558, 4.813, 10.038], [2.026, 5.938, 6.147], [9.005, 8.483, 12.51], [5.0, 9.139, 11.804], [6.658, 3.674, 9.194], [6.88, 1.986, 5.29], [7.811, 8.13, 5.525], [4.512, 8.522, 8.971], [0.859, 4.606, 8.443], [9.121, 0.498, 11.915], [2.13, 1.833, 12.195], [1.22, 8.806, 6.637], [0.136, 3.777, 11.252], [4.796, 5.202, 10.578], [9.922, 4.499, 5.9], [8.8, 5.603, 5.504], [1.813, 5.718, 7.748], [5.887, 7.891, 8.452], [8.11, 5.021, 12.337], [1.352, 3.293, 12.211], [8.288, 6.182, 11.197], [4.932, 5.23, 7.903], [3.539, 5.602, 5.681], [1.815, 9.165, 10.665], [1.181, 0.634, 12.752], [0.9, 5.006, 5.383], [4.778, 9.574, 10.222], [0.567, 9.074, 9.651], [7.726, 8.389, 10.135], [7.98, 5.91, 13.711], [4.967, 3.49, 5.989], [1.839, 7.519, 5.894], [0.994, 8.522, 13.045], [8.409, 1.913, 5.866], [7.998, 6.759, 7.741], [3.024, 1.074, 8.227], [5.724, 4.474, 21.782], [6.836, 2.724, 21.492], [4.208, 9.755, 19.079], [9.557, 9.722, 21.294], [2.926, 9.774, 17.391], [7.166, 0.975, 23.306], [7.662, 3.017, 18.349], [4.358, 0.971, 23.258], [9.556, 2.717, 21.29], [3.06, 9.721, 22.881], [5.502, 1.006, 19.607], [1.588, 9.72, 21.489], [6.838, 9.726, 21.492], [1.618, 7.994, 17.688], [0.472, 0.971, 21.771], [5.406, 4.41, 19.554], [0.474, 7.971, 21.774], [1.916, 7.972, 23.303], [1.915, 0.974, 23.297], [8.312, 2.721, 22.879], [0.474, 4.47, 21.772], [9.374, 2.53, 19.202], [8.324, 0.689, 18.876], [5.811, 9.68, 17.629], [5.725, 7.975, 21.78], [7.456, 1.043, 15.973], [9.395, 6.394, 19.14], [7.571, 5.91, 18.584], [4.308, 9.724, 21.298], [3.92, 6.144, 19.216], [1.312, 4.484, 17.804], [8.311, 9.724, 22.881], [7.168, 4.472, 23.308], [1.628, 0.988, 17.739], [9.61, 0.972, 23.25], [4.358, 4.473, 23.256], [1.586, 6.221, 21.49], [5.722, 0.974, 21.781], [5.222, 6.218, 17.661], [2.634, 2.879, 17.659], [3.06, 6.22, 22.882], [3.058, 2.721, 22.881], [9.646, 9.722, 19.196], [9.555, 6.22, 21.29], [4.358, 7.971, 23.253], [3.045, 8.043, 19.264], [1.915, 4.471, 23.302], [0.341, 9.777, 17.633], [3.004, 0.944, 19.301], [8.314, 6.222, 22.882], [7.168, 7.978, 23.307], [0.037, 2.54, 17.629], [4.017, 2.767, 19.198], [5.246, 2.68, 17.451], [4.307, 6.222, 21.297], [9.61, 4.47, 23.247], [4.307, 2.722, 21.298], [1.587, 2.723, 21.485], [9.61, 7.967, 23.25], [8.086, 4.733, 16.217], [0.258, 7.955, 19.649], [2.535, 6.109, 17.711], [0.272, 0.983, 19.669], [6.576, 7.722, 17.918], [-0.157, 4.477, 19.47], [6.836, 6.225, 21.497], [6.688, 1.156, 17.751], [6.425, 4.445, 17.596], [1.69, 1.309, 15.787], [5.545, 7.985, 19.654], [5.981, 10.074, 12.61], [2.796, 4.442, 19.551], [3.315, 3.259, 15.33], [5.603, 4.753, 15.464], [1.604, 7.863, 15.771], [10.0, 2.518, 10.438], [1.168, 4.373, 15.819], [2.453, 9.83, 14.861], [0.007, 6.295, 15.051], [9.724, 10.239, 14.526], [9.653, 4.416, 12.366], [7.421, 9.556, 14.599], [7.02, 7.388, 15.836], [0.013, 6.358, 17.53], [8.397, 8.264, 18.604], [5.739, 1.971, 11.911], [7.04, 5.708, 15.196], [9.827, 2.139, 15.362], [3.505, 1.979, 13.008], [10.22, 9.923, 12.929]]}, "run_times": ["melt and quench of 2 cells with the learned potential PET-MAD, 64 runs (162 atoms): 2,434 to 6,188 s each on 4 vCPUs (AMD EPYC, Intel Xeon).", "r²SCAN relaxation, 128 runs (162 atoms): 106 to 1,242 s each on 16 vCPUs (AMD EPYC, Intel Xeon).", "HSE06 single point, 4 runs (162 atoms): 413 to 866 s each on 16 vCPUs (AMD EPYC, Intel Xeon)."]}